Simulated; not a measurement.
{"formula": "Ca2Ga", "space_group": "Pnma", "property": "Bader charges", "method": {"name": "r²SCAN, with Bader's analysis of the density", "program": "our DFT code", "known_error": "In our tests on over 100 crystals, our DFT code's and VASP's mean charges of an element differed by 0.01 e in the median, and by about 0.3 e at most, in perchlorates, where our DFT code's match a calculation with all the electrons."}, "notes": ["A Bader charge is not an oxidation state: in a salt it's usually smaller, and in an alloy it also counts how the atoms share the space.", "Our own script averages the atoms' charges, and gives any maximum of the density on a bond between two like atoms of a non-metal or metalloid to those atoms.", "Electrons between the atoms, as in an electride, count as an atom's unless the density has a maximum there."], "structure": {"cell": {"a": 7.174, "b": 5.118, "c": 9.506}, "sites": [["Ca", "4c", 0.0279, 0.25, 0.1878], ["Ca", "4c", 0.1623, 0.25, 0.5699], ["Ga", "4c", 0.2337, 0.25, 0.8894]], "relaxed_in": "r²SCAN", "starting_structure": "a calculated one from the Alexandria database"}, "values": {"mean_charges_e": {"Ca": 1.25, "Ga": -2.49}, "mean_basin_volumes_Å3": {"Ca": 17.4, "Ga": 52.5}}, "ground_state": {"method": "r²SCAN", "program": "our DFT code", "energy_above_hull_meV_per_atom": 21, "magnetic_order": "none"}, "run_times": {"this_property": ["Our DFT code, r²SCAN single point with Bader charges (12 atoms, 280 k-points): 13 s on 16 vCPUs (AMD EPYC)."]}}